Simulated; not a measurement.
{"formula": "Mg6CdZnO8", "space_group": "P4/mmm", "property": "point defect", "of": {"defect": "Li on Zn's site"}, "method": {"name": "DD-RSH-CAM supercell at one k-point, with the atoms held where r²SCAN left them after a search in PBEsol, and corrected for its size", "program": "VASP 6.6.1, with our DFT code for the band gap and the permittivities, and pydefect 0.10.1 for the correction", "known_error": "Four deep acceptors' levels were 0.4 to 1.2 eV deeper than measured."}, "notes": ["Charges from +1 to −1 were calculated, in a supercell of 80 atoms whose images lie 9.6 Å apart. There, at one mean-value k-point, away from Γ, VASP relaxed eight defect structures with PBEsol, and then, with r²SCAN, the best at each charge that the defect held. A relaxation stops, often at its first step in the second functional, once it is predicted to gain under 4 meV more in the first or 8 meV in the second, and that gain is counted. One that runs out of steps may have up to 50 meV left. The size correction (after Kumagai and Oba) uses a static permittivity of 12.9 to 15.3 by axis.", "The remaining notes are on the crystal's structure and ground state.", "The gap of an oxide of Zn, Cd, In or tetravalent Sn in r²SCAN is often half the real one."], "caution": "Some of these results are doubtful; see the notes after them.", "structure": {"cell": {"a": 4.32, "c": 8.57}, "sites": [["Mg", "1a", 0, 0, 0], ["Mg", "1b", 0, 0, 0.5], ["Mg", "4i", 0, 0.5, 0.2565], ["Cd", "1c", 0.5, 0.5, 0], ["Zn", "1d", 0.5, 0.5, 0.5], ["O", "2e", 0, 0.5, 0.5], ["O", "2f", 0, 0.5, 0], ["O", "2g", 0, 0, 0.25], ["O", "2h", 0.5, 0.5, 0.2651]], "relaxed_in": "r²SCAN", "starting_structure": "a calculated one from the Materials Project"}, "values": {"stable_charges": null, "transition_levels": null}, "ground_state": {"method": "r²SCAN", "program": "our DFT code", "energy_above_hull_meV_per_atom": 79, "magnetic_order": "none"}, "notes_on_the_results": {"notes": ["VASP then ran DD-RSH-CAM on three of the defect's structures and on the perfect cell, with the atoms held. Those are the states that were stable in r²SCAN or might become so, and the hybrid hasn't tested any other charge. The valence-band top is the perfect cell's highest level, moved by r²SCAN's step from its k-point to the true top, and the gap of 4.6 eV is DD-RSH-CAM's by our DFT code. DD-RSH-CAM's share of exact exchange falls from 100% at short range to 28% at long range, which is the inverse of the crystal's electronic permittivity, and is half way between at 0.3 Å.", "Its levels in DD-RSH-CAM aren't settled, since at a charge of 0 a carrier has a wide orbital, which in so small a cell gains up to 0.5 eV too much by exchange with itself.", "Counting from the valence-band top, the study from r²SCAN's energies, in HSE06's gap of 3.0 eV, has (0/−1) shallow, about 0.043 eV from the valence-band top by a hydrogen-like model.", "These further numbers aren't settled. By DD-RSH-CAM's own states, at +1, 0 and −1, (0/−1) lies 0.57 eV above the valence-band top. The energy of so spread a hole depends on the cell. At its one k-point, the perfect crystal's highest filled level lies 0.37 eV below the valence-band top, and the hole gains up to 0.54 eV by exchange with itself.", "Another form of this crystal is 1 meV per atom lower, so this one may be unstable to a distortion that this supercell can't hold."]}, "run_times": {"this_property": ["Our DFT code, r²SCAN DFPT permittivity and Born charges with their ground state (16 atoms, 64 k-points, further k-points of its own for the field's response): 20 s on 16 vCPUs (AMD EPYC).", "Our DFT code, RPA@r²SCAN dielectric matrix at one q-point with its ground state (16 atoms, 4 k-points, 667 empty bands, 150 eV screening cutoff): 23 s on 16 vCPUs (Intel Xeon).", "Our DFT code, DD-RSH-CAM single point (16 atoms, 64 k-points): 66 s on 16 vCPUs (Intel Xeon).", "Our DFT code, r²SCAN single point (16 atoms, 64 k-points): 8 s on 4 vCPUs (Intel Xeon).", "Our DFT code, HSE06 single point (16 atoms, 64 k-points): 21 s on 16 vCPUs (Intel Xeon).", "Our DFT code, r²SCAN single point with band energies (16 atoms, 128 k-points, bands at 4 k-points): 10 s on 4 vCPUs (Intel Xeon).", "Our DFT code, r²SCAN DFPT Γ-point phonons, permittivity and Born charges with their ground state (16 atoms, 64 k-points, further k-points of its own for the field's response): 37 s on 16 vCPUs (AMD EPYC).", "pydefect, finite-size charge corrections, 14 runs: 2 to 4 s each on 4 vCPUs, summing to 34 s.", "Its runs, timed or not, include those on the perfect crystal, and the semilocal search for the defect's structures."]}}